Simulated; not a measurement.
{"formula": "CsCeMnO3", "space_group": "Cmcm", "property": "magnetic ground state among collinear orders", "method": {"name": "r²SCAN+U (U = 1 eV on Ce and 1.7 eV on Mn)", "program": "dft", "known_error": "On oxides and halides with a U in our tests, it told rightly whether a magnet has a net moment or is an antiferromagnet in 158 of 184, missed measured ordered moments by 0.3 μB on average, and gave an order to 10 of 11 that really have none."}, "notes": ["The moments are spins alone, and a site's is that within a sphere whose radius is about 0.4 of its atom's shortest bond.", "A label such as O2 counts that element's sites, in the structure's order.", "The electrons with a U may settle in several states, and this is the lowest that a search found in this cell. The moment on Ce is the spin alone, without the orbital moment, which opposes the spin and is usually larger.", "In our tests on oxides, the gap in r²SCAN with a U missed measured ones by 0.5 eV on average, and was about as often too wide as too narrow."], "caution": "Some of these results are doubtful; see the notes after them.", "structure": {"cell": {"a": 3.739, "b": 13.308, "c": 9.816}, "sites": [["Cs", "4c", 0, 0.2718, 0.25], ["Ce", "4a", 0, 0, 0], ["Mn", "4c", 0, 0.5462, 0.25], ["O", "4c", 0, 0.969, 0.25], ["O", "8f", 0, 0.397, 0.5637]], "relaxed_in": "r²SCAN+U (U = 1 eV on Ce and 1.7 eV on Mn)", "starting_structure": "a calculated one from the Open Quantum Materials Database"}, "values": {"magnetic_order": "antiferromagnetic", "kind_of_order_is_decided_in_this_method": true, "net_moment_μB_per_formula_unit": 0.0, "site_moments_μB": {"Ce": [0.93, -0.93], "Mn": [3.85, -3.85], "O2": [0.05, -0.05]}, "list_of_orders": [{"order": "the ground state's order (spins opposed in all of the Mn–Mn pairs at 3.75 Å, all at 5.09 Å, half at 6.93 Å, half of the Ce–Mn pairs at 3.16 Å and all at 6.47 Å)", "energy_meV_per_magnetic_atom": -24}, {"order": "spins opposed in all of the Mn–Mn pairs at 3.75 Å, all at 5.09 Å, half at 6.93 Å, half of the Ce–Mn pairs at 3.16 Å and none at 6.47 Å", "energy_meV_per_magnetic_atom": -23}, {"order": "spins opposed in all of the Mn–Mn pairs at 3.75 Å, none at 5.09 Å, half at 6.93 Å, half of the Ce–Mn pairs at 3.16 Å and half at 6.47 Å", "energy_meV_per_magnetic_atom": -21}, {"order": "Ce opposed to Mn (spins opposed in none of the Mn–Mn pairs at 3.75 Å, none at 5.09 Å, none at 6.93 Å, all of the Ce–Mn pairs at 3.16 Å and all at 6.47 Å)", "energy_meV_per_magnetic_atom": -9.6}, {"order": "parallel spins", "energy_meV_per_magnetic_atom": 0}]}, "ground_state": {"method": "r²SCAN+U", "program": "dft", "energy_above_hull_meV_per_atom": 66}, "notes_on_the_results": {"notes": ["By their coarse meshes of k-points, the list's energies can be several meV off.", "Mn spins are opposed in all of the Mn–Mn pairs at 3.74 Å and in all at 5.06 Å. Ce spins are opposed in all of the Ce–Ce pairs at 3.74 Å and in none at 4.91 Å.", "This is the lowest state found from 11 collinear starts. The list's distances and energies, per Ce or Mn atom, are from rougher runs with fewer k-points, on the structure relaxed from parallel spins. With the two compared states relaxed and with the full k-points, this state lies 25 meV per Ce or Mn atom below parallel spins. The list leaves out further states, from −9.8 up."]}}